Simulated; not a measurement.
{"molecule": "Ru(allyl)", "what": "The cross section and rate for the ionisation of (allyl)ruthenium by electrons, with its polarisability, in the gas", "formula": "C3H5Ru", "ligands": {"allyl": "allyl"}, "about": "Each species is calculated as one molecule in vacuum, in its lowest form found. Molecules are chosen to fill series, and some have never been made.", "series": ["The ions of M(allyl), in the gas", "The ions of RuX, in the gas", "The ions of Ru(allyl)ₙ, in the gas", "The ions of Ru(allyl)(CO)ₙ, in the gas"], "method": {"structure": "The lowest form found of the neutral, a doublet, from starts that the learned potential OrbMol-v2 proposed. It was relaxed in ωB97X-D3(BJ), in PySCF.", "cross_section": "The binary-encounter-Bethe (BEB) model of Kim and Rudd (Phys. Rev. A 50, 3954), a formula with no fitted constant, on the binding and kinetic energies of Hartree–Fock orbitals from PySCF 2.15.1. Those are in def2-TZVP. The level with the largest share (95%) of the orbital that ωB97X-D3(BJ)'s ion lacks is moved to ωB97M-V's vertical ionisation energy, as is any that lies above that, and the others keep Hartree–Fock's energies, which are often too deep. The rates depend strongly on those levels, so they're rougher than the peak. It's the total over all the ions that a collision gives, but leaves out excitation followed by autoionisation. Orbitals of like energies are listed together. Atoms beyond Ne have that basis uncontracted, and SBKJC core potentials, after Huo and Kim (Chem. Phys. Lett. 319, 576). Ionisation from those cores is left out.", "on_G₀W₀'s_levels": "The same sum, on ωB97X-D3(BJ)'s orbitals in that basis, with their binding energies from PySCF's G₀W₀ (density-fitted, by analytic continuation), and with no level moved. Each estimates a band of the photoelectron spectrum, without spin–orbit coupling, though beyond about 20 eV a real band often breaks up into satellites. Levels that DFT puts deeper than 40 eV only keep DFT's energies, and are marked so. A level's make-up is Löwdin's, in the free atoms' orbitals. Each spin has levels of its own, which only roughly stand for the ion's multiplets.", "dipole_and_polarisability": "ωB97M-V without its VV10 term, in PySCF, with all electrons in x2c-TZVPPall and diffuse functions. The polarisability is the electronic part alone, from the dipole in small static fields."}, "checks_against_measurements": ["On 1 measured peak cross section of a transition metal's compound, BEB on Hartree–Fock's levels is off by 0.30 Å² (2.0%), but that is too few to judge. BEB on G₀W₀'s levels is off by 9.7%.", "The rates, and the cross sections away from the peak, aren't checked.", "On 23 measured first photoelectron bands of transition metals' compounds (mostly closed shells), G₀W₀ is off by a mean of 0.25 eV (2.6%) and at most 0.7 eV, which passes the limit of 5% that was set beforehand. Their deeper levels aren't checked.", "On 16 measured polarisabilities (of hydrides, halides, three metallocenes and OsO4), ωB97M-V is off by a mean of 0.31 Å³ (3.6%), which passes the limit of 6% that was set beforehand, as do its trends. It had no case like this one, so this counts as unchecked."], "vertical_ionisation_energy_eV": {"ωB97M-V": 6.62, "PBE0-D3(BJ)": 6.57, "r²SCAN-D4": 6.58, "B2GP-PLYP-D3(BJ)": 6.71, "CCSD(T)": 6.68}, "Hartree–Fock_orbitals_[binding_eV,kinetic_eV,electrons]": [[8.1, 54.4, 1], [8.4, 64.3, 1, "moved to the ionisation energy"], [8.7, 50.5, 1], [8.8, 63.5, 1], [9.1, 63.5, 1], [9.2, 37.4, 1], [9.2, 44.0, 1], [9.4, 61.2, 1], [9.7, 63.0, 1], [10.9, 39.6, 1], [11.0, 30.6, 1], [13.5, 32.4, 2], [14.2, 30.2, 2], [15.2, 30.9, 2], [17.2, 28.4, 2], [20.2, 32.6, 2], [24.1, 37.6, 2], [28.4, 40.1, 2], [56.2, 59.8, 2], [57.0, 58.9, 1], [58.9, 59.3, 3], [83.9, 37.0, 1], [85.9, 36.8, 1], [304.8, 435.9, 6]], "BEB_cross_section_Å²": {"8 eV": 0.145, "10 eV": 0.851, "12 eV": 2.12, "15 eV": 4.07, "20 eV": 7.2, "30 eV": 11.3, "50 eV": 14.4, "70 eV": 15.0, "100 eV": 14.5, "200 eV": 11.5, "500 eV": 6.74, "1000 eV": 4.09}, "its_peak": {"eV": 70, "Å²": 15.0}, "BEB_rate_coefficient_for_Maxwellian_electrons_m³_per_s": {"kT = 2 eV": {"value": 1.1e-15, "with_the_methods'_highest_and_lowest_ionisation_energies": [1.1e-15, 1.1e-15]}, "kT = 3 eV": {"value": 6.2e-15, "with_the_methods'_highest_and_lowest_ionisation_energies": [6.1e-15, 6.2e-15]}, "kT = 5 eV": {"value": 3e-14, "with_the_methods'_highest_and_lowest_ionisation_energies": [3e-14, 3e-14]}, "kT = 10 eV": {"value": 1.2e-13, "with_the_methods'_highest_and_lowest_ionisation_energies": [1.2e-13, 1.2e-13]}}, "on_G₀W₀'s_levels": {"G₀W₀_levels_[binding_eV,kinetic_eV,electrons,make-up]": [[6.6, 64.2, 1, "97% Ru 4d"], [6.9, 61.0, 1, "89% Ru 4d"], [7.1, 64.7, 1, "97% Ru 4d"], [7.3, 57.5, 1, "79% Ru 4d"], [7.5, 55.8, 1, "78% Ru 4d"], [7.5, 62.1, 1, "91% Ru 4d"], [7.9, 57.8, 1, "83% Ru 4d"], [9.2, 42.7, 2, "60% C 2p, 36% Ru 4d"], [10.4, 32.2, 2, "80% C 2p"], [12.7, 33.5, 2, "64% C 2p, 31% H 1s"], [13.2, 30.6, 2, "57% C 2p, 31% H 1s"], [14.1, 31.2, 2, "68% C 2p, 25% H 1s"], [15.7, 28.5, 2, "61% C 2p, 26% H 1s"], [18.1, 33.4, 2, "34% C 2p, 32% H 1s"], [21.1, 38.6, 2, "48% C 2s, 24% H 1s"], [24.3, 40.9, 2, "64% C 2s"], [50.4, 59.9, 3, "99% Ru 4p", "DFT's"], [51.3, 59.8, 3, "99% Ru 4p", "DFT's"], [74.3, 37.2, 2, "97% Ru 4s", "DFT's"], [279.0, 435.5, 6, "99% C 1s", "DFT's"]], "BEB_cross_section_Å²": {"8 eV": 0.48, "10 eV": 1.87, "12 eV": 3.48, "15 eV": 5.89, "20 eV": 9.52, "30 eV": 14.1, "50 eV": 17.3, "70 eV": 17.7, "100 eV": 16.9, "200 eV": 13.2, "500 eV": 7.7, "1000 eV": 4.65}, "its_peak": {"eV": 66, "Å²": 17.7}, "BEB_rate_coefficient_for_Maxwellian_electrons_m³_per_s": {"kT = 2 eV": 2e-15, "kT = 3 eV": 9.9e-15, "kT = 5 eV": 4.3e-14, "kT = 10 eV": 1.6e-13}, "agreement": "Its first level, at 6.62 eV, is within 1% of ωB97M-V's vertical ionisation energy without its spin–orbit shift. Its peak is 18% above that on Hartree–Fock's levels, and its rate at kT = 3 eV is 60% above theirs."}, "in_ωB97M-V": {"dipole_moment_D": 2.23, "mean_polarisability_Å³": 10.6}, "atoms_in_ωB97X-D3(BJ)_Å": "Ru 0.000 0.000 0.000; C -0.099 1.962 -0.649; C -0.515 1.819 0.714; C -1.595 0.909 0.953; H -0.856 2.058 -1.429; H 0.810 2.523 -0.852; H 0.084 2.213 1.533; H -2.463 0.929 0.291; H -1.839 0.659 1.983", "run_times": ["ωB97X-D3(BJ) relaxations of a neutral species, with its vibrations, and its single points in four functionals and with spin–orbit coupling, and its ions at that structure, its Hartree–Fock orbitals and its dipole in small fields, in PySCF (9 atoms): 1,168 s on 4 vCPUs (AMD EPYC).", "ωB97X-D3(BJ) single points of a neutral and its cation, with the neutral's Hartree–Fock orbitals and G0W0 levels, in PySCF (9 atoms): 69 s on 4 vCPUs (Intel Xeon)."]}